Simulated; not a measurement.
{"material": "amorphous Nb₀.₈Sn₀.₂O₁.₇₅N₀.₄₄ on 4H-SiC", "family": "amorphous insulators on GaN and silicon carbide", "design": {"channel": "4H-SiC", "host": "Nb", "guest": "Sn", "share": 0.2, "nitrogen": 0.2}, "what": "one cell of amorphous Nb₀.₈Sn₀.₂O₁.₇₅N₀.₄₄", "formula": "Nb26Sn6N14O56", "method": "Quenched from the melt with the learned potential PET-MAD, which also gave the vibrations, and relaxed with its cell in r²SCAN (our DFT code). The gap with vibrations is from one snapshot, so its difference from the gap at rest is noisy. A gap is at Γ. It passes over one filled level for every 20 anions, and up to as many empty ones that are spread over fewer than ten atoms. The optical permittivity is from r²SCAN in VASP.", "check_against_measurements": {"summary": "Barriers for holes were compared with 18 photoemission values from three groups, mostly of simple oxides on GaN. A change of insulator within one group's values was 0.63 eV off, against 1.03 eV for predicting no change, but among the metal oxides alone it was hardly better than predicting no change. Barriers for electrons failed the same check (1.6 eV off, no better than no change), and oxynitrides, the interface's own dipole and the other properties are unchecked.", "properties": {"barrier for holes": {"bar": "missed, with an error in a change of 0.63 eV, where 0.5 was allowed and predicting no change gives 1.03", "least_change_taken_as_resolved": "0.65 eV"}}, "failed": {"barrier for electrons": "an error in a change of 1.63 eV, against a bar of 0.50 and 1.60 for predicting no change"}}, "known_limit": "Against 12 measured cases on GaN and SiC, ten of this method's conduction edges were within about 0.8 eV, as often high as low. MgO's was about 3 eV too low, and that of an oxide of Al and Ti 1.5 eV too high. So a change in the barrier for electrons between insulators was no better than predicting none.", "caveats": ["By our own rule, a cell is partly crystallised if its cations' strongest Bragg peak is over half a perfect crystal's. Glassy ones have 0.15 to 0.4 of it, and some lie between.", "The hybrid's gaps of these glasses can miss those of real films by about 2 eV either way. Silica's is 9.9 eV against a measured 8.9 (Afanas'ev and Stesmans, 2000), and MgO's barriers on GaN are 2.3 eV for holes and 0.1 for electrons, against a measured 1.2 and 2.8 (Supardan and colleagues, 2019)."], "quench_ps": 13.8, "partly_crystallised": false, "gap_ev": {"r2scan": 2.534, "hse06": 3.312, "dielectric_dependent_pbe0": 3.724, "dielectric_dependent_pbe0_with_vibrations": 3.521}, "cations": {"Nb": {"anions_around": 5.231, "median_bond_angstrom": 1.963}, "Sn": {"anions_around": 4.5, "median_bond_angstrom": 2.06}}, "largest_force_left_ev_angstrom": 0.059, "structure_from_learned_potential": {"lattice_angstrom": [[11.713, 0.0, 0.0], [0.0, 11.713, 0.0], [0.0, 0.0, 11.713]], "sites_fractional": [["O", 0.5917, 0.8119, 0.8655], ["O", 0.7535, 0.5916, 0.2485], ["O", 0.5134, 0.5521, 0.8649], ["O", 0.5366, 0.1143, 0.6765], ["Nb", 0.4775, 0.7046, 0.8122], ["Sn", 0.9316, 0.8529, 0.8717], ["N", 0.9906, 0.0902, 0.2387], ["Nb", 0.0182, 0.883, 0.5428], ["O", 0.3527, 0.6542, 0.534], ["N", 0.508, 0.4862, 0.1273], ["Nb", 0.0141, 0.19, 0.3673], ["O", 0.9607, 0.6882, 0.8037], ["Sn", 0.4636, 0.6549, 0.1426], ["O", 0.8865, 0.8497, 0.6439], ["N", 0.1771, 0.9576, 0.6185], ["Nb", 0.2585, 0.7818, 0.586], ["Nb", 0.645, 0.8487, 0.0121], ["Nb", 0.7112, 0.2007, 0.3242], ["N", 0.9451, 0.5789, 0.1088], ["Nb", 0.7983, 0.6164, 0.0829], ["O", 0.1542, 0.1289, 0.4325], ["O", 0.4767, 0.955, 0.465], ["O", 0.0049, 0.3317, 0.7641], ["Nb", 0.727, 0.4768, 0.613], ["O", 0.316, 0.4163, 0.0419], ["O", 0.9841, 0.9301, 0.0863], ["O", 0.73, 0.4814, 0.022], ["O", 0.6403, 0.8922, 0.6375], ["N", 0.3087, 0.7204, 0.7818], ["N", 0.1006, 0.0937, 0.7859], ["O", 0.9778, 0.0505, 0.5747], ["N", 0.3668, 0.2944, 0.8305], ["N", 0.1007, 0.7417, 0.5984], ["Nb", 0.0913, 0.6305, 0.1667], ["N", 0.4292, 0.7665, 0.2677], ["O", 0.3405, 0.0779, 0.7729], ["O", 0.3564, 0.1912, 0.1134], ["O", 0.7712, 0.318, 0.6191], ["O", 0.1542, 0.6544, 0.0213], ["N", 0.0616, 0.3228, 0.2972], ["Sn", 0.8754, 0.6011, 0.3747], ["Nb", 0.8815, 0.0529, 0.1047], ["Nb", 0.2242, 0.9768, 0.7943], ["Nb", 0.3875, 0.0276, 0.0995], ["O", 0.6273, 0.7111, 0.1015], ["O", 0.1954, 0.4621, 0.7666], ["O", 0.5384, 0.293, 0.2395], ["Sn", 0.0953, 0.9436, 0.23], ["O", 0.118, 0.8569, 0.8621], ["Nb", 0.0106, 0.2017, 0.8594], ["Nb", 0.6263, 0.4425, 0.9019], ["O", 0.7271, 0.4645, 0.7898], ["O", 0.2056, 0.2566, 0.6435], ["O", 0.749, 0.0821, 0.5908], ["O", 0.0307, 0.553, 0.3247], ["O", 0.8057, 0.7476, 0.9901], ["O", 0.7552, 0.9669, 0.0336], ["O", 0.272, 0.8475, 0.4381], ["Nb", 0.5083, 0.6059, 0.5084], ["Nb", 0.5923, 0.0243, 0.5528], ["O", 0.294, 0.9398, 0.9577], ["O", 0.7561, 0.1076, 0.2058], ["O", 0.5131, 0.9105, 0.0617], ["Nb", 0.1105, 0.3922, 0.6489], ["O", 0.1357, 0.2785, 0.9436], ["O", 0.8475, 0.189, 0.4111], ["O", 0.3068, 0.3593, 0.2965], ["O", 0.1738, 0.4424, 0.5007], ["Nb", 0.1308, 0.119, 0.5944], ["O", 0.3981, 0.7072, 0.9942], ["O", 0.9903, 0.5111, 0.6198], ["O", 0.6317, 0.7053, 0.4707], ["O", 0.7814, 0.6338, 0.6486], ["O", 0.0087, 0.2555, 0.5515], ["O", 0.7222, 0.9238, 0.436], ["O", 0.0415, 0.9144, 0.3928], ["Sn", 0.623, 0.4605, 0.2571], ["O", 0.4757, 0.093, 0.954], ["N", 0.3326, 0.8346, 0.7332], ["Nb", 0.3985, 0.3368, 0.1708], ["N", 0.2663, 0.9593, 0.2002], ["Nb", 0.3837, 0.9012, 0.3277], ["O", 0.8704, 0.1557, 0.7757], ["O", 0.5252, 0.6881, 0.6705], ["O", 0.4688, 0.0224, 0.234], ["O", 0.5905, 0.2906, 0.8833], ["O", 0.7838, 0.4916, 0.4628], ["Nb", 0.1618, 0.437, 0.3417], ["Nb", 0.8573, 0.184, 0.6206], ["Sn", 0.2445, 0.7699, 0.944], ["Nb", 0.9465, 0.6613, 0.6519], ["O", 0.7466, 0.353, 0.2851], ["Nb", 0.4738, 0.1724, 0.8219], ["O", 0.5139, 0.5285, 0.3681], ["O", 0.0822, 0.7719, 0.2249], ["N", 0.8964, 0.7357, 0.4788], ["O", 0.6086, 0.1478, 0.4309], ["O", 0.9269, 0.1613, 0.0003], ["Nb", 0.7399, 0.8102, 0.5345], ["O", 0.2177, 0.5472, 0.2276], ["Nb", 0.2555, 0.3743, 0.8996], ["N", 0.5715, 0.4823, 0.5917]]}, "structure_after_r2scan": {"lattice_angstrom": [[11.461, -0.046, 0.14], [-0.046, 11.803, -0.101], [0.14, -0.101, 11.986]], "sites_fractional": [["O", 0.6167, 0.7855, 0.8715], ["O", 0.7248, 0.5769, 0.2576], ["O", 0.5311, 0.5287, 0.8805], ["O", 0.5281, 0.1072, 0.681], ["Nb", 0.4916, 0.6846, 0.8317], ["Sn", 0.946, 0.8575, 0.8886], ["N", 0.9957, 0.1081, 0.2276], ["Nb", 0.9731, 0.8682, 0.501], ["O", 0.3349, 0.6528, 0.5473], ["N", 0.5026, 0.4831, 0.1439], ["Nb", 0.0029, 0.2074, 0.3601], ["O", 0.9742, 0.7001, 0.8034], ["Sn", 0.4517, 0.6458, 0.15], ["O", 0.8644, 0.841, 0.6415], ["N", 0.2104, 0.9777, 0.5993], ["Nb", 0.2454, 0.7874, 0.5634], ["Nb", 0.6567, 0.8372, 0.017], ["Nb", 0.6852, 0.2028, 0.3222], ["N", 0.9277, 0.6234, 0.1743], ["Nb", 0.7841, 0.6141, 0.0954], ["O", 0.1422, 0.1357, 0.4144], ["O", 0.4651, 0.9531, 0.4691], ["O", 0.0103, 0.3279, 0.7515], ["Nb", 0.743, 0.4739, 0.5964], ["O", 0.314, 0.4081, 0.0374], ["O", 0.9914, 0.9328, 0.0952], ["O", 0.7534, 0.4779, 0.0132], ["O", 0.6096, 0.8832, 0.6495], ["N", 0.3434, 0.7638, 0.806], ["N", 0.0933, 0.0906, 0.7628], ["O", 0.9706, 0.0394, 0.5595], ["N", 0.3706, 0.2769, 0.8355], ["N", 0.0777, 0.7593, 0.5747], ["Nb", 0.1026, 0.6522, 0.172], ["N", 0.4299, 0.7702, 0.26], ["O", 0.3476, 0.051, 0.8102], ["O", 0.3625, 0.189, 0.1123], ["O", 0.7732, 0.3158, 0.6017], ["O", 0.1379, 0.6727, 0.0178], ["N", 0.0436, 0.3507, 0.3041], ["Sn", 0.878, 0.6118, 0.347], ["Nb", 0.8842, 0.0622, 0.1069], ["Nb", 0.2221, 0.9719, 0.7644], ["Nb", 0.4033, 0.0279, 0.105], ["O", 0.6298, 0.7024, 0.1081], ["O", 0.2115, 0.4507, 0.7609], ["O", 0.5398, 0.287, 0.2369], ["Sn", 0.1079, 0.9653, 0.2229], ["O", 0.1323, 0.8748, 0.872], ["Nb", 0.0056, 0.1946, 0.8423], ["Nb", 0.657, 0.4306, 0.8877], ["O", 0.7496, 0.4636, 0.7703], ["O", 0.2041, 0.2513, 0.6255], ["O", 0.7372, 0.0797, 0.5873], ["O", 0.0557, 0.5867, 0.3445], ["O", 0.816, 0.73, 0.9972], ["O", 0.764, 0.954, 0.0489], ["O", 0.2677, 0.8456, 0.4232], ["Nb", 0.4956, 0.5954, 0.5215], ["Nb", 0.583, 0.0151, 0.5561], ["O", 0.2973, 0.9359, 0.0188], ["O", 0.7588, 0.1344, 0.1931], ["O", 0.5205, 0.8981, 0.0549], ["Nb", 0.1191, 0.3901, 0.6452], ["O", 0.1299, 0.2754, 0.9297], ["O", 0.8365, 0.1847, 0.3993], ["O", 0.295, 0.3608, 0.283], ["O", 0.1777, 0.4412, 0.4972], ["Nb", 0.1291, 0.1127, 0.5719], ["O", 0.3958, 0.6854, 0.9979], ["O", 0.0025, 0.5221, 0.6356], ["O", 0.612, 0.6966, 0.4816], ["O", 0.7814, 0.6407, 0.6414], ["O", 0.0003, 0.2529, 0.5391], ["O", 0.7043, 0.9139, 0.4611], ["O", 0.037, 0.9179, 0.3701], ["Sn", 0.5985, 0.4556, 0.2806], ["O", 0.4995, 0.0914, 0.9639], ["N", 0.3031, 0.8209, 0.7179], ["Nb", 0.3919, 0.3372, 0.1623], ["N", 0.2813, 0.9926, 0.231], ["Nb", 0.3928, 0.907, 0.3238], ["O", 0.8621, 0.1628, 0.7606], ["O", 0.5144, 0.6627, 0.6868], ["O", 0.4954, 0.0135, 0.2313], ["O", 0.6093, 0.2828, 0.8684], ["O", 0.8275, 0.5057, 0.4639], ["Nb", 0.1588, 0.4537, 0.3425], ["Nb", 0.8541, 0.1793, 0.6067], ["Sn", 0.2546, 0.7842, 0.9591], ["Nb", 0.949, 0.6695, 0.6587], ["O", 0.7111, 0.3575, 0.3505], ["Nb", 0.4828, 0.1602, 0.8302], ["O", 0.4773, 0.524, 0.3823], ["O", 0.1402, 0.7917, 0.2164], ["N", 0.8694, 0.7532, 0.4454], ["O", 0.5993, 0.1329, 0.4294], ["O", 0.9267, 0.147, 0.9839], ["Nb", 0.7192, 0.7998, 0.5605], ["O", 0.2246, 0.5568, 0.2151], ["Nb", 0.2574, 0.3658, 0.895], ["N", 0.5843, 0.475, 0.5802]]}, "run_times": ["r²SCAN and HSE06 on the channel's crystal in our DFT code (8 atoms): 8 s on 16 vCPUs (Intel Xeon).", "melt, quench and vibrations of the glass with PET-MAD, 6 runs (102 atoms): 1,849 to 1,999 s each on 4 vCPUs (AMD EPYC).", "r²SCAN relaxation of the glass in our DFT code, 6 runs (102 atoms): 326 to 977 s each on 16 vCPUs (Intel Xeon).", "levels of the glass in our DFT code, once with HSE06 and twice with dielectric-dependent PBE0, 6 runs (102 atoms): 432 to 887 s each on 16 vCPUs (Intel Xeon).", "melt and quench of the insulator on the channel with PET-MAD, 10 runs (274 atoms): 1,316 to 1,963 s each on 16 vCPUs (AMD EPYC).", "r²SCAN relaxation of the stack in our DFT code, 10 runs (370 atoms): 217 to 728 s each on 16 vCPUs (Intel Xeon)."]}